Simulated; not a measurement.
{"formula": "ZnIn6Ga", "space_group": "Amm2", "property": "optical response and colour of a metal", "method": {"name": "r²SCAN", "program": "dft", "known_error": "In our tests on 21 metals, its reflectance near 633 nm missed the measured one by 4 percentage points in the median, but by 19 to 28 in copper, TiN and AuAl₂, and in an earlier test by 38 in VN."}, "notes": ["The spectrum is that of independent particles, without local fields or spin–orbit coupling. The free electrons' damping isn't calculated, but taken as 0.1 eV. The transitions between bands are smeared by 0.1 eV, and their lifetimes, which would smooth peaks and dips, are left out.", "A reflectance is a flat surface's at normal incidence, and the colour is that of its mirror reflection in daylight. They and ε are means over polarisations. The film is free-standing and has that mean ε, and the sunlight is AM1.5G. The sphere is far smaller than the wavelength, and a value for a range is a mean over photon energy.", "The lowest plasmon is taken as the first energy at which ε₁ rises through zero with an ε₂ under 2, or under 5 if that zero is sharp. The strongest peak of energy loss can lie far higher. Over 8 eV ε₁ often grazes zero, so the plasmon can be many eV wide, and another zero could have counted. Its energy hasn't been tested against measurement."], "structure": {"cell": {"a": 4.239, "b": 10.209, "c": 8.869}, "sites": [["Zn", "2a", 0, 0, 0], ["In", "2a", 0, 0, 0.4704], ["In", "2b", 0.5, 0, 0.7385], ["In", "4d", 0, 0.2393, 0.2327], ["In", "4e", 0.5, 0.228, 0.9826], ["Ga", "2b", 0.5, 0, 0.2132]], "relaxed_in": "r²SCAN", "starting_structure": "a calculated one from the Alexandria database"}, "values": {"unscreened_plasma_energy_of_free_electrons_eV": 9.23, "least_unscreened_plasma_energy_over_polarisations_eV": 9.12, "polarisation_of_plasmon_and_onset": "none, as they are those of the mean ε", "lowest_plasmon_eV": 11.34, "interband_onset_eV": null, "reflectance_percent": {"450 nm": 90, "550 nm": 90, "633 nm": 90, "650 nm": 90}, "permittivity_at_633_nm": {"ε1": -43, "ε2": 16}, "interband_ε2": {"0.5 eV": 152, "0.75 eV": 60, "1 eV": 50, "1.25 eV": 40, "1.5 eV": 28, "2 eV": 14, "3 eV": 4.5, "5 eV": 0.98}, "plasmonic_quality_−ε1/ε2_at_633_nm": 2.6, "colour_CIELAB": {"L*": 96, "a*": 0, "b*": 0, "C*": 0}, "sunlight_absorbed_by_an_opaque_piece_percent": 9, "daylight_through_a_10_nm_film_percent": 14, "width_of_hyperbolic_range_eV": 0.0, "absorption_of_a_small_sphere_in_water_um2_per_um3": {"400 to 700 nm": 3.5, "700 to 1350 nm": 0.95}, "mean_interband_ε2_from_800_to_2500_nm": 56}, "ground_state": {"method": "r²SCAN", "program": "dft", "energy_above_hull_meV_per_atom": 95, "magnetic_order": "none"}, "notes_on_the_results": {"notes": ["The free electrons' plasma energy is 9.23 eV (9.3 along a, 9.3 along b and 9.1 along c). With the transitions between bands, the lowest plasmon lies at 11.34 eV, where the mean ε₁ rises through zero and ε₂, with the free electrons' part, is 0.13.", "The mean ε₂ of the transitions between bands is already over 1 at 0.3 eV, the lowest energy that is looked at, so no onset is given. A clear window, in which it stays under 1 just above the plasmon, is looked for only where the plasmon lies under 5 eV.", "At 633 nm, depending on the polarisation, it reflects 89% along a, 90% along b and 91% along c, a contrast of 2 points.", "The absorption of a small sphere of it in water has no strong, clear peak between 0.5 and 5 eV, but rises to 68 μm² per μm³ by 5 eV. The sphere's plasmon needs ε₁ near −3.5 and a small ε₂."]}, "run_times": {"this_property": ["r²SCAN single point with independent-particle optics (8 atoms, 300 k-points, 150-point k-mesh for the optics, 110 bands, k·p interpolation between the k-points): 2.2 min on 4 vCPUs (AMD EPYC)."]}}